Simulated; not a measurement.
{"formula": "Mn2NbV3O12", "space_group": "C2/m", "property": "band gap", "method": {"name": "HSE06, without phonons or spin–orbit coupling", "program": "dft", "known_error": "In our tests on 44 magnetic insulators of 3d metals, HSE06 missed the measured gap, mostly an edge of absorption, by 0.7 eV on average, and was usually too wide."}, "notes": ["Whether the gap is direct is left open, since the calculated cell is nearly 4 copies of a smaller one, whose bands it folds together.", "The remaining notes are on the crystal's structure and ground state.", "r²SCAN+U can choose the wrong magnetic order, or give one to a crystal that really has none."], "caution": "The crystal's structure or ground state is in some doubt; see the notes after the results.", "structure": {"cell": {"a": 18.335, "b": 7.157, "c": 6.753, "beta": 108.93}, "sites": [["Mn", "4g", 0, 0.2412, 0], ["Mn", "4i", 0.2524, 0, 0.5142], ["Nb", "4i", 0.1612, 0, 0.9607], ["V", "4i", 0.3472, 0, 0.0567], ["V", "8j", 0.0939, 0.2507, 0.5337], ["O", "4i", 0.0766, 0, 0.0466], ["O", "4i", 0.0983, 0, 0.6175], ["O", "4i", 0.242, 0, 0.203], ["O", "4i", 0.2669, 0, 0.8362], ["O", "4i", 0.4052, 0, 0.3812], ["O", "4i", 0.4221, 0, 0.9689], ["O", "8j", 0.0161, 0.2506, 0.3192], ["O", "8j", 0.1513, 0.2566, 0.8593], ["O", "8j", 0.1707, 0.2517, 0.4514]], "relaxed_in": "r²SCAN+U (U = 1.7 eV on Mn and 1 eV on V)", "starting_structure": "a calculated one from the Open Quantum Materials Database"}, "values": {"band_gap_eV": 2.14, "gap_type": null, "least_direct_gap_eV": null, "sizes_of_the_largest_moments_within_atomic_spheres_μB": {"Mn": 4.15, "V": 0.12}}, "ground_state": {"method": "r²SCAN+U", "program": "dft", "energy_above_hull_meV_per_atom": 18, "band_gap_eV": 1.23, "magnetic_order": "ferromagnetic", "kind_of_order_is_decided_in_this_method": false}, "notes_on_the_results": {"notes": ["The remaining notes are on the crystal's structure and ground state.", "The magnetic order is undecided, since the lowest states are too close to rank with confidence.", "The gap depends on the order: in r²SCAN+U and on the same k-points, another state, with opposed spins and no net moment, has a gap that is 0.30 eV wider."]}, "run_times": {"this_property": ["HSE06 single point with band energies (36 atoms, 24 k-points, bands at 6 k-points, spin-polarised): 2.4 min on 16 vCPUs (Intel Xeon)."]}}